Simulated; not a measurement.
{"film": "amorphous In–Ga–Zn oxide (In:Ga:Zn = 5:1:6)", "defect": "a doubly ionised oxygen vacancy", "series": "Oxygen vacancies in whole cells of amorphous In–Ga–Zn oxides, from film to film", "method": "Plane-wave PAW DFT in our DFT code, at the one k-point (¼, ¼, ¼) and at the film's own fixed lattice. r²SCAN found the structures, with the middle of a smooth cutoff at 330 eV in the searches and then at 540 eV. HSE06, DD-PBE0 and HISS are single points at those structures, at 510 eV. DD-PBE0 has 1/ε∞ = 0.256 of exact exchange, by the film's calculated ε∞, and HISS is a double range-separated hybrid. An even number of electrons was relaxed without spin, and then tested for a lower magnetic state in r²SCAN, but not in the hybrids. \"HSE06, relaxed\" has each structure converged again in HSE06. The search alone was at the k-point (½, ½, ½). A site is named by the metals about its O in the perfect film. A vacancy's site is the O's place that is left over when all O are matched to those by the least movement. The vacancy was relaxed at every O, and again with each near O halfway into it. Further starts came from a learned potential, which relaxed nine hard shakes at every O, and annealed the 16 lowest sites for 16 ps at up to 900 K. The neutral vacancy was relaxed at every O and about the lowest ionised forms, with metals drawn together, but had no anneal of its own, which may raise the level. A neutral form counts only if it keeps its electrons, though one that gives them to the conduction band may lie lower. A minimum or a hop wasn't kept if its atoms that move over 0.5 Å (16 or more, for a neutral form) form a chain across the cell, and so join their own images. A glass can relax for good when it's disturbed. So at low or limiting minima the defect was undone and the film relaxed, and any gain of over 0.05 eV was added back there, and at each minimum that is nearer to that film than to the first. That test can miss a gain, so a low site may still owe some of its depth to one. It can also find a gain that a form hadn't taken, which puts that form too high. A vacancy's O was put back in its own place and in other holes, 24 of them for the lowest sites. A minimum's chain across the cell was counted from the first film. But once the search had ended, up to two refused minima of charge +2 were tested further, if they lay over 0.05 eV under the lowest and had no chain as counted from a film that had relaxed for good. Each was kept if it stayed that low after more tests for a gain, and also after allowing for its change against plain vacancies in a cell four times as large. A gain that those tests found was also added back at any kept minimum that is nearer to its film than to every earlier one. The table's energies are r²SCAN single points at 540 eV on the search's structures. An O's lowest minimum may also be one that the search for hops came upon, and the low sites were searched hardest. The cell's lowest were relaxed again at 540 eV. A linear fit of ours, of the hybrids' energies to interatomic distances, then picked any further minima of charge +2 that a hybrid might put under the lowest, and up to three of those were converged too. One was passed over if it lay in another relaxed film, or if its own or a neighbour's undoing showed a gain in r²SCAN, or by that fit one of over half its depth in a hybrid. No value is the fit's. A formation energy has the Fermi level at the same method's conduction edge, with the atoms at rest, counts O from ½O₂ and H from ½H₂, and has Kumagai and Oba's correction for a charge's images, as the mean over the cell's converged structures at that charge. The level is the Fermi level at which the lowest forms that were found at the two charges tie, wherever they lie in the cell. It's counted from that edge, so one in the gap is negative. Lengths, charges and harmonic wavenumbers are r²SCAN's. In, Ga and Zn count as bonded to O within 2.65, 2.35 and 2.5 Å, and to H within 2.45, 2.2 and 2.25. A bond to O is broken or made if it passes that by 0.15 Å on both sides.", "film's_making": "The film is modelled by 7 cubic, periodic and stoichiometric cells of 162 atoms, with no surface and no hydrogen of their own. A learned potential cooled each from a melt, at 10 K/ps from 1,900 to 700 K, at no pressure. 1 more of this film's cells was dropped for beginning to crystallise. r²SCAN relaxed the cells to zero pressure, though a cube keeps a shear stress of about 1 GPa, and aged them: it put a vacancy (neutral, and +2) or a proton at each O, or a hydride beside each metal atom, relaxed, undid that and relaxed again, and kept any form that was over 0.04 eV lower with no O–O or metal–metal bond. A wider search can still find lower ones. A sputtered or ALD film isn't made so, and its structure may differ.", "known_errors": "In six cells of different compositions, r²SCAN's search for the ionised vacancy went on with more starts at every O, about 65% more hops and a longer anneal at 1,000 K, which lowered the lowest site in two, by 0.05 and 0.15 eV (2 and 10% of the long-range barrier). None of those cells was of lowered density. A minimum that is nearer to several relaxed films than to the first takes the greatest of their gains, which may be too much. At the search's own sites every method takes r²SCAN's gain, which the lowest has in about a third of the cells. Some of a site's depth in a hybrid may be a gain of the film's that r²SCAN lacks. The remaining tests were of defects at single sites in such films. Forms in five compositions were relaxed again in cells eight times as large, in r²SCAN at the lower cutoff and with no new search. Some bare vacancies then gave their electrons to the band, and fell by 0.4 to 1.5 eV (30% of r²SCAN's gap or more), so the small cell can hold forms that a film wouldn't. They were all three neutral ones whose filled level lay within 0.3 eV of the conduction edge, three of 13 from there to 0.7, and seven of nine at +1 within 0.6, but none of 13 deeper forms. With electrons kept at the defect, 39 levels moved by 0.05 eV (root mean square; 4% of that gap), and 81 formation energies by 0.06, but 20 others, in which more than five atoms move over 0.5 Å, by 0.18 (15%). At the same structures, 16 r²SCAN levels differed in VASP by 0.04 eV, and 40 formation energies by 0.07 (root mean squares; 3 and 5% of the gap). From each method's conduction edge, 29 levels lay on average 0.57 eV higher in r²SCAN than in the RPA with G₀W₀'s edge, and 0.40 higher in HSE06 (19 and 14% of G₀W₀'s gap). DD-PBE0's and HISS's differed from the RPA's by 2 and 5% of it (root mean squares), though their gaps are 17% wider.", "lab_check": "We found no measured thermodynamic level or formation energy of this defect in an amorphous film, so those and their trends with composition are unchecked. In crystalline ZnO, each method makes the vacancy deep, with no stable +1 charge, as is observed. Its filled level's depth there was 32% (1.0 eV) less than its absorption peak's energy in HSE06, which misses our bar of 0.8 eV, and 9 to 11% less in DD-PBE0 and HISS. With no bar set, 53 neutral vacancies' filled levels in amorphous InGaZnO₄ were compared with the mean optical depths of states in two sorts of transistor, which were put down to vacancies only by comparison with DFT. On average HSE06's were 17 and 31% too shallow, DD-PBE0's 36 and 13% too deep, and HISS's within 15%. HSE06's gap of amorphous InGaZnO₄ is 21% under measured ones, and DD-PBE0's and HISS's are 8 to 9% over.", "cell": {"name": "cell 6", "atoms": "In30 Ga6 Zn36 O90", "side_Å": 12.75, "film's_density_g/cm³": 6.14, "defects_per_cm³": "5e+20"}, "table_in_r²SCAN": {"columns": "the O that was taken out and its metals; after a plain relaxation, the O whose place is vacant, the furthest move of an atom in Å and the energy; and the energy of the lowest minimum that was found with the first O's place vacant. Energies are in eV, over the table's lowest.", "rows": ["72 In2Ga 148 2.2 1.17 2.09", "73 In2Ga2 73 0.9 2.22 2.14", "74 In4 74 0.8 1.70 1.57", "75 In3Zn 75 0.9 1.38 1.37", "76 In3Ga 76 0.6 1.56 1.55", "77 Zn4 77 0.7 1.92 1.92", "78 InZn3 78 0.4 1.87 1.87", "79 InGaZn2 79 0.9 2.14 2.12", "80 In2GaZn 80 1.0 1.37 1.37", "81 In2GaZn 138 2.7 1.26 2.07", "82 InZn3 82 0.6 2.85 2.55", "83 In3 83 0.3 1.15 1.15", "84 In2Zn2 74 1.8 1.57 1.25", "85 InGaZn 85 0.8 1.97 1.51", "86 In2Zn 86 0.7 1.29 1.19", "87 In4 87 1.4 0.94 0.94", "88 InGaZn2 88 1.4 1.23 1.15", "89 In2Zn2 89 0.6 0.99 0.99", "90 InZn3 90 0.8 1.07 0.93", "91 In3Zn 91 0.6 0.90 0.90", "92 In2Ga 92 1.2 1.13 1.13", "93 In3Zn 93 0.8 1.09 1.06", "94 In2Zn2 94 1.0 0.40 0.40", "95 In2Zn2 95 1.4 1.60 1.56", "96 Zn4 96 0.8 1.27 1.27", "97 In2Zn2 97 0.8 0.83 0.61", "98 In3Zn 98 0.6 1.75 1.57", "99 In2Zn2 99 0.8 0.91 0.91", "100 In4 100 0.7 1.77 1.74", "101 Zn4 101 0.8 1.56 0.95", "102 In2Zn2 102 1.0 1.60 1.40", "103 InZn3 103 0.7 0.62 0.25", "104 In2Zn2 104 0.9 1.16 1.16", "105 InZn3 105 1.2 0.35 0.27", "106 GaZn2 106 1.0 0.85 0.85", "107 In4 107 0.7 0.62 0.59", "108 InZn3 108 0.6 2.06 1.93", "109 Zn4 109 1.1 1.39 1.37", "110 In2Zn2 110 0.8 0.87 0.87", "111 In4 111 1.5 1.43 1.05", "112 InGaZn2 112 0.5 0.83 0.68", "113 In4 113 0.5 2.04 1.96", "114 In3Zn 114 1.2 0.54 0.54", "115 InZn2 115 1.0 0.59 0.44", "116 GaZn3 116 0.7 2.11 2.11", "117 InZn3 117 0.7 0.67 0.54", "118 In3 118 0.9 0.15 0.07", "119 In2Zn2 119 1.5 0.91 0.58", "120 In2Zn2 120 0.7 1.20 1.20", "121 In3 121 1.0 1.09 1.09", "122 InZn3 122 1.2 0.52 0.32", "123 InZn3 123 0.5 1.38 1.25", "124 In2Zn 124 0.5 1.86 0.73", "125 GaZn2 125 1.2 1.43 1.43", "126 InZn3 126 0.8 1.26 1.26", "127 In3Zn 127 1.2 0.73 0.36", "128 In2GaZn 128 0.7 3.07 2.73", "129 In2GaZn 129 1.2 1.16 1.16", "130 InZn2 130 0.9 0.77 0.77", "131 In3Zn 131 0.6 1.62 1.62", "132 InGaZn2 132 0.9 1.42 1.11", "133 In3 133 1.3 0.64 0.64", "134 GaZn2 134 1.5 1.77 1.44", "135 In2Zn2 135 0.8 2.00 2.00", "136 In4 136 1.2 0.64 0.64", "137 In3Zn 137 0.8 1.25 1.25", "138 In2Zn2 138 0.6 1.26 1.26", "139 In2Zn 139 0.5 2.26 2.26", "140 GaZn2 140 0.9 2.40 1.89", "141 In2Zn2 141 0.9 1.17 1.17", "142 In3 142 0.6 0.45 0.45", "143 InZn2 143 1.5 0.72 0.72", "144 In3Ga 144 0.5 1.46 1.32", "145 Zn4 145 0.9 0.53 0.15", "146 GaZn2 146 0.7 2.13 2.13", "147 In3Zn 144 1.6 1.37 0.80", "148 In3 148 0.9 1.17 0.70", "149 InGaZn2 149 0.8 1.95 1.46", "150 In2Zn2 143 1.9 0.72 none", "151 In2Zn3 151 1.0 1.24 1.24", "152 InGaZn 152 0.8 1.80 1.78", "153 In2Zn2 153 0.5 1.48 1.48", "154 InZn2 154 1.0 1.20 0.62", "155 In2Zn2 155 0.5 1.92 1.46", "156 InZn3 156 0.4 1.60 1.60", "157 Zn4 157 1.7 1.16 1.16", "158 In2Zn2 158 1.0 1.96 1.75", "159 InGaZn 161 1.6 1.19 1.37", "160 In2Zn2 160 0.8 1.59 0.49", "161 InGaZn 161 1.1 0.11 0.00"], "after_a_plain_relaxation": {"mean_eV": 1.31, "standard_deviation_eV": 0.57, "mean_by_metals_eV": {"In3": "0.78 at 6 sites", "InZn2": "0.82 at 4 sites", "In3Zn": "1.18 at 9 sites", "InGaZn": "1.27 at 4 sites", "In2Zn2": "1.27 at 19 sites", "InZn3": "1.30 at 11 sites", "Zn4": "1.31 at 6 sites", "In4": "1.31 at 7 sites", "InGaZn2": "1.51 at 5 sites", "In2GaZn": "1.71 at 4 sites", "GaZn2": "1.72 at 5 sites", "In2Zn": "1.80 at 3 sites"}}}, "cell's_gap_eV": {"r²SCAN": 1.11, "HSE06": 2.22, "DD-PBE0": 2.97, "HISS": 3.1, "HSE06, relaxed": 2.29}, "lowest_at_charge_+2": [{"site": "O 161 (InGaZn)", "its_metals_in_the_perfect_film_(and_how_many_O_each_has)": "Ga at 1.84 Å (4 O), Zn at 2.05 Å (4 O), In at 2.15 Å (6 O)", "film's_change": {"furthest_move": "Zn by 1.57 Å", "move_over_0.5_Å": "4 Zn, 5 O, 1 Ga and 1 In", "bonds_broken": "3 In–O and 7 Zn–O", "bonds_made": "4 In–O, 1 Ga–O and 5 Zn–O"}, "atoms_within_3.5_Å_xyz": "O -1.80 -1.00 -1.24; Zn -0.66 1.75 1.73; Ga -2.37 -0.96 0.52; O 1.92 1.40 -1.14; In 0.02 1.89 -1.96; O 1.95 -1.36 1.53; O -0.60 2.77 0.11; O -2.46 0.75 1.21; Zn 0.23 -1.39 2.50; O -1.30 -2.12 1.55; O 0.36 0.52 2.90; Zn 1.73 -2.60 0.09; O 0.39 0.13 -3.15; In 2.44 0.68 2.04; Ga -1.09 -2.62 -1.90; O -2.15 1.88 -1.91; In 2.38 -0.15 -2.48", "formation_energy_eV": {"r²SCAN": 1.92, "HSE06": 2.14, "DD-PBE0": 2.81, "HISS": 3.16, "HSE06, relaxed": 2.21}}, {"site": "O 161 (InGaZn)", "its_metals_in_the_perfect_film_(and_how_many_O_each_has)": "Ga at 1.84 Å (4 O), Zn at 2.05 Å (4 O), In at 2.15 Å (6 O)", "film's_change": {"furthest_move": "Zn by 1.61 Å", "move_over_0.5_Å": "4 Zn, 8 O, 1 Ga and 1 In", "bonds_broken": "3 In–O and 8 Zn–O", "bonds_made": "5 In–O, 1 Ga–O and 7 Zn–O"}, "atoms_within_3.5_Å_xyz": "O -1.79 -1.01 -1.22; Zn -0.66 1.74 1.73; Ga -2.36 -1.00 0.54; O 1.91 1.43 -1.17; In 0.00 1.91 -1.99; O -0.61 2.77 0.11; O -2.46 0.73 1.22; O 1.95 -1.38 1.55; Zn 0.24 -1.44 2.54; O 0.34 0.48 2.91; O -1.30 -2.15 1.59; Zn 1.72 -2.63 0.12; O 0.38 0.14 -3.17; In 2.43 0.66 2.05; In 2.36 -0.16 -2.47; Ga -1.10 -2.66 -1.85; O -2.16 1.88 -1.92; Zn -2.60 2.32 -0.05", "formation_energy_eV": {"r²SCAN": 1.93, "HSE06": 2.18, "DD-PBE0": 2.86, "HISS": 3.25, "HSE06, relaxed": 2.27}}, {"site": "O 118 (In3)", "its_metals_in_the_perfect_film_(and_how_many_O_each_has)": "In at 2.11 Å (5 O), In at 2.17 Å (5 O), In at 2.20 Å (5 O)", "film's_change": {"furthest_move": "O by 1.05 Å", "move_over_0.5_Å": "4 O, 1 Ga, 2 Zn and 3 In", "bonds_broken": "1 In–O, 1 Ga–O and 3 Zn–O", "bonds_made": "5 In–O, 1 Ga–O and 2 Zn–O"}, "atoms_within_3.5_Å_xyz": "O 1.18 -1.80 0.60; O 0.98 1.20 1.82; In 0.53 -0.93 2.31; In -2.28 -0.61 -1.13; In 1.69 2.01 0.06; O -2.21 -1.99 0.45; O 0.91 2.24 -1.83; Zn -0.95 2.17 -1.94; O -0.86 -2.06 -2.10; O -1.59 0.51 -2.68; In 0.23 -3.10 -0.66; O -1.25 -0.13 2.97; O 3.22 0.73 -0.52; O -3.29 0.68 0.28; Zn -2.84 -0.70 1.86; O 1.60 -0.44 -3.05; In 2.95 -1.10 -1.52", "formation_energy_eV": {"r²SCAN": 1.99, "HSE06": 1.99, "DD-PBE0": 2.67, "HISS": 2.93, "HSE06, relaxed": 2.07}}], "lowest_at_charge_0,_from_210_starts": [{"site": "O 148 (In3)", "trapped_electrons": {"of_the_highest_filled_level": "In with 4 O has 19% (and gains 0.55 e), In with 4 O has 18% (and gains 0.55 e)", "closest_of_those_metals": "In–In at 2.80 Å, against 3.34 in the perfect film"}, "film's_change": {"furthest_move": "In by 0.43 Å"}, "atoms_within_3.5_Å_xyz": "In -0.14 1.21 -1.20; In 1.73 -0.50 -0.01; In -1.65 -2.09 -0.29; O 0.58 -2.61 -0.54; O -1.51 -1.03 -2.05; O -1.20 -2.09 1.72; O -3.04 -0.33 0.20; O -0.50 3.11 0.04; O 3.12 1.00 0.57; O 1.68 2.35 -1.68; O -1.79 1.56 2.46; O 0.53 0.47 -3.35; O 2.74 -0.90 -1.85; O -1.85 1.95 -2.18", "formation_energy_eV": {"r²SCAN": 2.67, "HSE06": 2.45, "DD-PBE0": 2.47, "HISS": 2.79, "HSE06, relaxed": 2.46}}, {"site": "O 124 (In2Zn)", "trapped_electrons": {"of_the_highest_filled_level": "In with 3 O has 22% (and gains 0.79 e), Zn with 3 O has 14% (and gains 0.28 e)", "closest_of_those_metals": "In–Zn at 2.66 Å, against 3.14 in the perfect film"}, "film's_change": {"furthest_move": "Ga by 0.81 Å", "move_over_0.5_Å": "1 Ga and 2 O", "bonds_broken": "2 In–O, 1 Ga–O and 1 Zn–O", "bonds_made": "4 In–O and 1 Ga–O"}, "atoms_within_3.5_Å_xyz": "Zn 0.26 0.23 1.75; In 0.97 -1.55 -0.09; In -2.41 0.18 -0.76; O -0.96 0.93 -2.27; O -1.48 -0.67 2.22; O 0.66 2.89 0.04; O -2.02 -1.80 -1.49; Zn 0.00 2.66 -1.78; O 0.72 -2.35 -2.07; O 1.88 1.08 2.39; O -0.44 -3.20 0.46; Zn -1.07 2.92 1.03; O -0.74 1.86 2.60; O -2.61 2.19 0.05; Zn 2.35 2.28 0.97; Zn -1.97 -2.43 1.42", "formation_energy_eV": {"r²SCAN": 2.76, "HSE06": 2.46, "DD-PBE0": 2.48, "HISS": 2.74, "HSE06, relaxed": 2.47}}], "level_(+2/0)_from_the_conduction_edge_eV": {"r²SCAN": 0.38, "HSE06": 0.23, "DD-PBE0": -0.1, "HISS": -0.09, "HSE06, relaxed": 0.2}, "methods_agree_on_its_sign": false, "notes": ["The defect was undone at 43 minima of charge +2, and the film gained under 0.05 eV at each."], "run_times": ["rough r²SCAN relaxations of a search, in our DFT code, 116 runs (161 atoms): 121 to 3,262 s each on 4 vCPUs (AMD EPYC, Intel Xeon).", "relaxations with a learned potential, and not DFT, 2 runs (161 atoms): 57 to 65 s each on one shared H100.", "anneals by molecular dynamics, and relaxations with a learned potential, and not DFT, 2 runs (161 atoms): 140 to 329 s each on one shared H100.", "r²SCAN single points at the search's sites, with the search for lower states, in our DFT code, 6 runs (161 atoms): 2,418 to 7,027 s each on 8 vCPUs (AMD EPYC, Intel Xeon).", "r²SCAN relaxation and single point, in our DFT code, 11 runs (161 to 162 atoms): 152 to 375 s each on 8 vCPUs (AMD EPYC, Intel Xeon).", "single points in HSE06, DD-PBE0, HISS, with the search for lower states, in our DFT code, 22 runs (161 atoms): 39 to 97 s each on one H100.", "HSE06 relaxation and single point, in our DFT code, 10 runs (161 atoms): 23 to 57 s each on one H100.", "single points in HSE06, DD-PBE0, HISS, with the search for lower states, in our DFT code (162 atoms): 60 s on one H200.", "HSE06 relaxation and single point, in our DFT code (162 atoms): 27 s on one H200.", "rough r²SCAN relaxations of a search, in our DFT code (162 atoms): 48 s on 8 vCPUs (AMD EPYC).", "single points in r²SCAN, HSE06, DD-PBE0, HISS, with the search for lower states, in our DFT code (162 atoms): 116 s on one H200.", "single points in HSE06, with the search for lower states, in our DFT code (162 atoms): 39 s on one H200.", "the whole cell's rough r²SCAN force constants, by finite differences, in our DFT code, 7 runs (161 atoms): 6,262 to 12,878 s each on 4 vCPUs (AMD EPYC, Intel Xeon).", "the whole cell's rough r²SCAN force constants, by finite differences, in our DFT code, 13 runs (161 atoms): 120 to 153 s each on one H100.", "r²SCAN saddle search and single point, in our DFT code, 12 runs (161 atoms): 161 to 611 s each on 8 vCPUs (AMD EPYC, Intel Xeon).", "HSE06 saddle search and single point, in our DFT code, 12 runs (161 atoms): 27 to 40 s each on one H100.", "the molecule O₂ in each method, in our DFT code (2 atoms): 66 s on one H200."]}